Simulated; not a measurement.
{"material": "amorphous SiO₂/largely crystalline HfO₂ with an oxide layer of 50% Be and 50% Y", "family": "dipole layers between amorphous silica and largely crystalline hafnia", "design": {"dopant": "Be", "codopant": "Y", "share": 50}, "added_cations_1e14_per_cm2": {"Be": 3.63, "Y": 3.63}, "method": "Learned potentials made this structure. NEP89 quenched the two films, and PET-MAD relaxed them, and then, with every mass set to 25 u, melted the middle of the stack at 5000 K, held it at 3200 K for 4.5 ps, cooled it to 1400 K in 9 ps and then to 100 K, and relaxed it. r²SCAN at 500 eV (PAW, Γ point, dipole correction) then relaxed it for up to 12 steps, towards 0.12 eV/Å. Atoms tagged 0 stayed where the potentials put them, and those tagged 2 moved as one body. The undoped stacks' and crystalline oxides' values were calculated beforehand in the DFT code, with the same PAW files. A threshold shift is the vacuum step of a blank, which is the same stack with a layer of HfO₂, less this stack's.", "check_against_measurements": "This method missed its check: for six elements, differences between mean shifts were 0.32 V off, where 0.25 was allowed and predicting no change gives 0.44. That supports a large change's direction, and not its size. The other quantities are unchecked. No measured shift was compared for Be. Measured with Y alone, in other stacks: −0.14 V for 0.1 nm of its oxide, and −0.22 V for 0.7 nm (Zheng et al., IEEE Transactions on Electron Devices, 2022).", "limits": "There is no silicon channel, gate metal or fixed charge, and the layer was put at the interface by hand. The potentials have no explicit long-range electrostatics. PET-MAD's energies favour large dipoles more than r²SCAN's do, so it probably exaggerates differences between layers. The slab's free faces can set its gap. The melt's height is fixed by an assumed volume for each oxide, which the added thickness mostly repeats.", "note": "This is one small glass. Its step scatters from glass to glass by 0.6 to 1.2 V, depending on the layer, so only the mean of many is a prediction. A state's shares are as the DFT code divides it among the atoms, and another division would give other shares.", "zero_of_the_shifts": "The blank only adds HfO₂ to HfO₂, which should shift nothing, yet its vacuum step lies 0.26 ± 0.05 V from that of the stack with no layer, for an unknown cause. So the zero of these shifts is unsure by about that much, and those from the blank were mostly more negative than the measured ones. This layer's mean shift is negative from the blank and positive from the stack with no layer, so the calculation doesn't show which way it moves a threshold.", "threshold_shift_of_all_cells_V": {"mean": -0.148, "standard_error": 0.07, "cells": 128, "mean_from_the_stack_with_no_layer": 0.117}, "r2SCAN": {"vacuum_step_hafnia_less_silica_eV": -1.83, "slab_gap_eV": 4.467, "highest_filled_state_shares": {"Si": 0.0, "O": 0.95, "Hf": 0.04, "Y": 0.0, "Be": 0.0}, "lowest_empty_state_shares": {"Si": 0.0, "O": 0.4, "Hf": 0.6, "Y": 0.0, "Be": 0.0}, "threshold_shift_V": 0.035, "largest_force_left_eV_per_angstrom": 0.075, "dopants": {"Be": {"effective_coordination_number": 3.21, "oxygen_bond_angstrom": 1.581, "share_of_its_oxygens_on_Si": 0.5, "share_of_its_oxygens_on_Hf": 0.5}, "Y": {"effective_coordination_number": 4.88, "oxygen_bond_angstrom": 2.232, "share_of_its_oxygens_on_Si": 0.43, "share_of_its_oxygens_on_Hf": 0.52}}, "Si_O_Si_bridges": 41, "oxygens_on_one_Si": 14, "O_O_bonds": 0}, "structure_from_the_learned_potentials": {"cell_angstrom": [10.5, 10.5, 28.0], "elements": "Si O O Si O O Si O O O O O O O O O O O Si Si O Si O O O O Si Si O O Si O O Si Si O Si O Si Si O O O O Si Si O O O O O O O Si Si O O O Si Si Si O O Si O O O Si O O O Si O O O O Hf O O O O Hf O O O O Hf O O O O O O Hf O Hf O O Hf O O O O Hf Hf Hf Hf Hf O Hf Hf Hf Hf O Hf Hf Hf O Hf O O O O Hf O Hf O O O O O O O O O O Hf O O Hf O Hf O O O O Y Y O Be Be Y O Y Be O O O O Be O O", "tags": "001001101000110110010000100110111011001001111000011011011100100101110101111211211112112222121222212212221121211121221122111221112212122211222112111111111111111111", "positions_angstrom": [[9.808, 4.388, 5.824], [6.827, 3.411, 7.618], [8.774, 2.207, 14.552], [0.954, 9.727, 6.271], [6.502, 7.398, 5.275], [4.815, 6.783, 9.769], [2.994, 4.5, 9.007], [2.878, 5.903, 8.18], [8.59, 7.541, 9.604], [0.759, 0.532, 5.286], [5.803, 4.938, 5.827], [9.678, 7.114, 7.279], [5.242, 3.081, 12.462], [2.41, 9.874, 11.014], [9.866, 4.404, 7.439], [3.02, 8.378, 8.944], [5.565, 0.483, 12.19], [4.779, 7.23, 7.112], [6.358, 0.833, 6.259], [9.831, 1.686, 10.404], [8.28, 4.0, 5.43], [10.03, 7.358, 5.716], [0.396, 3.266, 5.331], [7.738, 0.859, 7.158], [6.457, 4.511, 9.937], [0.888, 8.255, 5.59], [6.811, 3.658, 6.021], [9.977, 7.049, 10.318], [0.937, 1.431, 10.437], [4.859, 0.7, 6.975], [10.485, 4.231, 8.914], [2.802, 7.325, 11.393], [6.878, 0.439, 14.593], [3.263, 0.778, 7.41], [5.846, 3.422, 8.954], [3.277, 4.847, 10.599], [3.914, 7.117, 8.455], [10.159, 9.804, 7.293], [5.474, 0.182, 13.801], [6.037, 6.415, 6.47], [4.265, 3.652, 8.436], [9.245, 1.579, 11.88], [5.711, 2.06, 9.949], [1.557, 3.776, 8.859], [3.996, 6.254, 11.099], [0.844, 1.93, 6.136], [7.196, 6.24, 7.629], [6.655, 10.052, 5.278], [10.175, 5.834, 5.149], [3.39, 1.782, 11.403], [10.419, 5.63, 9.717], [2.39, 1.992, 6.699], [0.644, 8.136, 10.086], [2.427, 0.878, 10.439], [7.415, 8.677, 5.672], [9.607, 6.899, 11.871], [9.627, 3.18, 9.793], [3.146, 0.911, 9.002], [9.21, 0.554, 7.805], [8.287, 7.394, 8.047], [9.798, 7.862, 13.183], [6.299, 2.237, 5.414], [8.869, 8.301, 5.028], [2.206, 8.424, 10.358], [10.222, 1.77, 7.336], [9.673, 4.406, 15.583], [4.978, 6.072, 12.33], [5.057, 1.842, 11.433], [7.6, 8.695, 7.315], [9.118, 0.603, 9.41], [2.43, 9.941, 6.939], [8.359, 3.762, 14.895], [8.469, 3.277, 18.297], [6.173, 6.917, 15.012], [6.104, 7.829, 18.533], [6.371, 9.008, 22.961], [6.572, 4.306, 17.611], [0.539, 7.302, 14.033], [2.873, 9.01, 22.963], [9.379, 10.24, 15.265], [3.121, 2.567, 18.807], [1.758, 6.554, 15.315], [10.017, 9.398, 12.773], [4.618, 6.605, 20.958], [3.432, 7.663, 15.459], [9.949, 8.185, 19.004], [4.616, 2.607, 22.534], [9.869, 6.569, 22.919], [1.12, 9.33, 21.149], [2.87, 3.756, 22.972], [4.636, 5.102, 17.422], [6.367, 1.314, 22.905], [7.857, 4.903, 13.794], [2.87, 10.445, 21.429], [1.112, 1.359, 20.949], [6.372, 10.445, 21.432], [4.616, 1.354, 20.949], [8.412, 7.568, 14.029], [9.871, 10.449, 21.435], [9.871, 9.012, 22.967], [10.043, 5.569, 19.264], [4.621, 9.328, 21.143], [8.12, 1.358, 20.953], [4.621, 7.861, 22.539], [9.91, 9.617, 17.313], [9.87, 4.473, 17.556], [1.117, 2.607, 22.539], [10.06, 0.78, 13.531], [6.364, 3.756, 22.962], [1.092, 6.969, 18.803], [8.0, 7.169, 18.773], [1.311, 1.399, 18.814], [8.123, 7.861, 22.54], [8.092, 0.666, 17.031], [6.368, 5.196, 21.438], [2.868, 5.196, 21.445], [4.614, 6.594, 18.883], [6.392, 5.42, 19.374], [1.12, 7.863, 22.544], [9.868, 1.316, 22.91], [6.044, 2.55, 18.442], [2.869, 0.066, 19.286], [0.853, 3.112, 17.857], [9.87, 5.199, 21.446], [8.123, 6.607, 20.957], [7.89, 1.43, 18.797], [9.843, 0.478, 19.103], [6.362, 0.158, 19.353], [8.12, 4.081, 21.152], [8.124, 9.33, 21.147], [4.403, 0.415, 16.972], [2.87, 6.568, 22.915], [8.302, 8.407, 17.169], [2.866, 1.314, 22.9], [1.119, 4.082, 21.157], [6.373, 6.565, 22.91], [2.794, 4.067, 17.521], [1.185, 0.259, 17.195], [4.615, 4.078, 21.147], [8.118, 2.61, 22.539], [9.867, 3.758, 22.971], [4.639, 1.152, 18.838], [3.406, 2.803, 16.061], [1.116, 6.61, 20.961], [1.281, 5.601, 17.155], [1.26, 1.645, 13.684], [2.859, 9.294, 17.019], [6.55, 4.7, 11.995], [0.911, 8.143, 16.882], [4.128, 1.472, 15.894], [7.447, 6.364, 14.358], [7.276, 8.885, 15.37], [5.229, 9.121, 14.174], [2.955, 2.93, 13.791], [4.842, 7.68, 14.703], [8.102, 5.715, 17.411], [2.402, 4.894, 14.606], [7.038, 3.611, 15.826], [4.297, 1.136, 14.401], [8.167, 0.968, 15.461], [3.002, 7.829, 18.595], [2.784, 5.358, 19.305]]}, "structure_after_r2SCAN": {"cell_angstrom": [10.5, 10.5, 28.0], "elements": "Si O O Si O O Si O O O O O O O O O O O Si Si O Si O O O O Si Si O O Si O O Si Si O Si O Si Si O O O O Si Si O O O O O O O Si Si O O O Si Si Si O O Si O O O Si O O O Si O O O O Hf O O O O Hf O O O O Hf O O O O O O Hf O Hf O O Hf O O O O Hf Hf Hf Hf Hf O Hf Hf Hf Hf O Hf Hf Hf O Hf O O O O Hf O Hf O O O O O O O O O O Hf O O Hf O Hf O O O O Y Y O Be Be Y O Y Be O O O O Be O O", "tags": "001001101000110110010000100110111011001001111000011011011100100101110101111211211112112222121222212212221121211121221122111221112212122211222112111111111111111111", "positions_angstrom": [[9.808, 4.388, 5.824], [6.827, 3.411, 7.618], [9.081, 2.113, 14.459], [0.954, 9.727, 6.271], [6.502, 7.398, 5.275], [4.762, 6.766, 9.807], [2.984, 4.488, 8.983], [2.878, 5.903, 8.18], [8.593, 7.494, 9.608], [0.759, 0.532, 5.286], [5.803, 4.938, 5.827], [9.678, 7.114, 7.279], [5.34, 3.085, 12.446], [2.444, 9.866, 10.988], [9.866, 4.404, 7.439], [3.052, 8.406, 8.902], [5.868, 0.518, 12.095], [4.779, 7.23, 7.112], [6.358, 0.833, 6.259], [9.938, 1.671, 10.388], [8.28, 4.0, 5.43], [10.03, 7.358, 5.716], [0.396, 3.266, 5.331], [7.738, 0.859, 7.158], [6.41, 4.528, 10.001], [0.888, 8.255, 5.59], [6.811, 3.658, 6.021], [10.044, 7.06, 10.228], [1.055, 1.472, 10.409], [4.859, 0.7, 6.975], [10.516, 4.219, 8.895], [2.657, 7.297, 11.295], [7.144, 0.355, 14.552], [3.263, 0.778, 7.41], [5.855, 3.451, 8.957], [3.218, 4.812, 10.587], [3.914, 7.117, 8.455], [10.159, 9.804, 7.293], [5.785, 0.093, 13.674], [6.037, 6.415, 6.47], [4.265, 3.652, 8.436], [9.43, 1.45, 11.878], [5.785, 2.068, 9.899], [1.573, 3.742, 8.787], [3.869, 6.24, 11.093], [0.844, 1.93, 6.136], [7.196, 6.24, 7.629], [6.655, 10.052, 5.278], [10.175, 5.834, 5.149], [3.548, 1.701, 11.416], [10.51, 5.646, 9.644], [2.39, 1.992, 6.699], [0.622, 8.221, 9.915], [2.529, 0.876, 10.442], [7.415, 8.677, 5.672], [9.799, 6.88, 11.796], [9.692, 3.178, 9.823], [3.216, 0.91, 8.997], [9.21, 0.554, 7.805], [8.287, 7.394, 8.047], [10.224, 7.718, 13.123], [6.299, 2.237, 5.414], [8.869, 8.301, 5.028], [2.176, 8.456, 10.271], [10.222, 1.77, 7.336], [9.942, 4.363, 15.429], [4.762, 6.078, 12.403], [5.206, 1.838, 11.4], [7.6, 8.695, 7.315], [9.176, 0.606, 9.412], [2.43, 9.941, 6.939], [8.66, 3.671, 14.729], [8.795, 3.345, 18.182], [6.541, 6.774, 14.642], [6.425, 7.83, 18.371], [6.713, 9.063, 22.807], [6.901, 4.327, 17.444], [1.024, 7.026, 13.775], [3.215, 9.066, 22.809], [9.635, 10.154, 15.126], [3.453, 2.596, 18.579], [2.11, 6.622, 15.297], [10.476, 9.265, 12.785], [4.96, 6.66, 20.804], [3.83, 7.638, 15.3], [10.31, 8.233, 18.812], [4.958, 2.662, 22.381], [10.211, 6.624, 22.766], [1.462, 9.385, 20.995], [3.211, 3.811, 22.818], [4.978, 5.12, 17.263], [6.709, 1.369, 22.751], [8.164, 4.768, 13.576], [3.212, 10.5, 21.275], [1.454, 1.414, 20.796], [6.714, 10.5, 21.278], [4.957, 1.41, 20.795], [8.941, 7.398, 14.103], [10.213, 10.504, 21.281], [10.213, 9.068, 22.813], [10.318, 5.62, 19.129], [4.962, 9.383, 20.99], [8.462, 1.413, 20.799], [4.963, 7.916, 22.385], [10.206, 9.681, 17.195], [10.195, 4.51, 17.395], [1.459, 2.662, 22.386], [10.379, 0.686, 13.456], [6.706, 3.811, 22.808], [1.428, 6.996, 18.69], [8.328, 7.171, 18.614], [1.664, 1.457, 18.652], [8.464, 7.916, 22.386], [8.555, 0.714, 16.935], [6.71, 5.251, 21.284], [3.21, 5.252, 21.291], [4.935, 6.595, 18.727], [6.741, 5.445, 19.214], [1.462, 7.918, 22.39], [10.21, 1.372, 22.756], [6.394, 2.578, 18.276], [3.211, 0.106, 19.133], [1.179, 3.14, 17.653], [10.212, 5.254, 21.292], [8.465, 6.662, 20.803], [8.231, 1.495, 18.674], [10.19, 0.514, 18.995], [6.711, 0.22, 19.216], [8.462, 4.136, 20.998], [8.466, 9.385, 20.993], [4.838, 0.326, 16.868], [3.212, 6.623, 22.762], [8.595, 8.459, 17.054], [3.208, 1.369, 22.746], [1.461, 4.138, 21.003], [6.715, 6.621, 22.756], [3.11, 4.11, 17.213], [1.511, 0.27, 17.063], [4.957, 4.134, 20.993], [8.46, 2.665, 22.385], [10.209, 3.813, 22.818], [4.972, 1.208, 18.683], [3.897, 2.683, 15.974], [1.458, 6.665, 20.808], [1.518, 5.671, 17.092], [1.552, 1.594, 13.684], [3.207, 9.335, 16.874], [6.491, 4.847, 12.054], [1.278, 8.155, 16.626], [4.581, 1.357, 15.779], [7.912, 6.22, 14.224], [7.616, 8.753, 15.195], [5.613, 9.0, 13.9], [3.253, 2.861, 13.843], [5.18, 7.562, 14.403], [8.419, 5.76, 17.205], [2.765, 4.747, 15.093], [7.337, 3.58, 15.669], [4.556, 0.96, 14.296], [8.479, 0.894, 15.354], [3.331, 7.85, 18.422], [3.118, 5.391, 19.141]]}, "run_times": ["melt and quench of 2 cells with the learned potential PET-MAD, 64 runs (162 atoms): 2,547 to 5,842 s each on 4 vCPUs (AMD EPYC, Intel Xeon).", "r²SCAN relaxation, 128 runs (162 atoms): 96 to 943 s each on 16 vCPUs (AMD EPYC, Intel Xeon).", "HSE06 single point, 4 runs (162 atoms): 410 to 901 s each on 16 vCPUs (AMD EPYC, Intel Xeon)."]}